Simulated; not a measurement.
{"formula": "Rb6AlSb3", "space_group": "P2_1/m", "property": "effective masses", "method": {"name": "r²SCAN+rVV10 without spin–orbit coupling or phonons, as the bare bands' conductivity masses, averaged over each edge's carriers at 300 K", "program": "The DFT code and BoltzTraP2 26.3.1", "known_error": "In our tests against HSE06 with spin–orbit coupling, r²SCAN's mean masses were 8% off for the electrons of 12 semiconductors and 13% off for the holes of nine, which were mostly too light."}, "notes": ["A carrier's mass is the harmonic mean over directions.", "The distance to the next band is the least at one k-point, among the states within 0.1 eV of the edge.", "Spin–orbit coupling on its heavy atoms can change the masses markedly.", "Coordinates of k are in the reciprocal axes of the conventional cell.", "The remaining notes are on the crystal's structure and ground state.", "Without spin–orbit coupling, a narrow gap in r²SCAN+rVV10 of a compound of Sb, Te, Hg or Tl can be too wide as well as too narrow."], "structure": {"cell": {"a": 10.561, "b": 6.207, "c": 12.325, "beta": 100.74}, "sites": [["Rb", "2e", 0.0408, 0.25, 0.0765], ["Rb", "2e", 0.0518, 0.25, 0.4517], ["Rb", "2e", 0.3669, 0.25, 0.9799], ["Rb", "2e", 0.3802, 0.25, 0.328], ["Rb", "2e", 0.4049, 0.25, 0.6334], ["Rb", "2e", 0.7467, 0.25, 0.216], ["Al", "2e", 0.8232, 0.25, 0.7196], ["Sb", "2e", 0.0737, 0.25, 0.7711], ["Sb", "2e", 0.6796, 0.25, 0.8765], ["Sb", "2e", 0.7114, 0.25, 0.5117]], "relaxed_in": "r²SCAN+rVV10", "starting_structure": "a measured one from the Crystallography Open Database"}, "values": {"electron_mass_mₑ": 0.25, "electron_masses_by_direction_mₑ": {"normal to the bc plane": 0.19, "along c": 0.22, "along b": 0.45}, "electron_density_of_states_mass_mₑ": 0.25, "effective_density_of_conduction_states_at_300_K_per_cm3": 3.1e+18, "conduction_bottom_at": "Γ", "distance_to_the_next_conduction_band_eV": 0.66, "hole_mass_mₑ": 1.7, "hole_masses_by_direction_mₑ": {"at 7° from the normal to the ab plane": 1.1, "along b": 2.3, "at 7° from a": 2.4}, "hole_density_of_states_mass_mₑ": 1.7, "effective_density_of_valence_states_at_300_K_per_cm3": 5.7e+19, "valence_top_at": "zone-boundary point k = (0.5, 0, 0)", "distance_to_the_next_valence_band_eV": 0.16}, "ground_state": {"method": "r²SCAN+rVV10", "program": "dft", "energy_above_hull_meV_per_atom": 0, "magnetic_order": "none"}, "run_times": {"this_property": ["r²SCAN+rVV10 single point with band energies, 6 runs (20 atoms, 32 k-points): from 31 s (bands at 25 k-points) to 58 s (bands at 320 k-points) on 16 vCPUs (AMD EPYC), summing to 4.2 min.", "BoltzTraP2, band interpolation and Boltzmann transport (20 atoms, 6 bands, 498 irreducible k-points): 9 s on 4 vCPUs (Intel Xeon).", "Together these used 68 vCPU-minutes."]}}